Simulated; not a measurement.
{"formula": "PrRu4P12", "space_group": "Im-3", "property": "the elastic constants, and the bulk, shear and Young's moduli, in a hybrid", "method": {"name": "small strains in a hybrid, starting from the crystal as relaxed in PBE0", "program": "dft", "run_in": "PBE0", "in_general": "The crystal is strained slightly along each independent direction, in the hybrid that relaxed it and its own magnetic order. Each cell's atoms are relaxed on a coarse k-mesh, and r²SCAN's change of stress on a fine one corrects for that, except in a magnetic or correlated insulator, or where a strain nearly closes r²SCAN's gap. The moduli are Hill's means at 0 K. The DFT code relaxes the crystal and each strained cell's atoms, and gives the stresses. Our own scripts combine them and fit the constants.", "caveats": ["The DFT code strained the relaxed crystal in PBE0. Its largest moment is 0.03 μB. Its stresses are corrected for a coarse k-mesh by runs of r²SCAN.", "Those differ slightly, which adds to the error of any difference between the runs, and can by itself fail a check.", "Our PAW files hold the 4f electrons of Pr in the core, as those of a trivalent ion, so its 4f moments and levels are left out unless a method treats that shell by name."]}, "caution": "Some of these results are doubtful; see the notes after them.", "structure": {"cell": {"a": 8.026}, "sites": [["Pr", "2a", 0, 0, 0], ["Ru", "8c", 0.25, 0.25, 0.25], ["P", "24g", 0, 0.1435, 0.3589]], "relaxed_in": "PBE0", "starting_structure": "a calculated one from the Materials Project"}, "values": {"bulk_modulus_in_GPa": 187, "shear_modulus_in_GPa": 114, "Young's_modulus_in_GPa": 285}, "notes_on_the_results": {"notes": ["The DFT code strained the relaxed crystal in PBE0. Its largest moment is 0.03 μB. Its stresses are corrected for a coarse k-mesh by runs of r²SCAN. r²SCAN has next to no gap there, so a second coarse mesh checks that correction. With unscreened exchange a metal's shear constants may be further off.", "Elastic constants in GPa (atoms relaxed under strains of about 2%): C₁₁ = 332, C₁₂ = 114, C₄₄ = 118.", "A polycrystal, by Hill's mean: bulk modulus 187 GPa, shear modulus 114 GPa, Young's modulus 285 GPa, Poisson's ratio 0.25.", "With 64 k-points on the coarse mesh in place of 32, the bulk and shear moduli are 187 and 113 GPa, and single strains' stiffnesses move by up to 3%.", "Held at PBE0's lattice and not its own, and with its atoms relaxed, r²SCAN gives a bulk modulus of 190 GPa and a shear modulus of 115 GPa."], "on_the_method": {"caveats": ["r²SCAN has next to no gap there, so a second coarse mesh checks that correction. With unscreened exchange a metal's shear constants may be further off.", "With 64 k-points on the coarse mesh in place of 32, the bulk and shear moduli are 187 and 113 GPa, and single strains' stiffnesses move by up to 3%."]}}, "run_times": {"this_calculation": ["r²SCAN relaxation in a fixed cell for the elastic constants, 3 runs (17 atoms, 9×9×9 k-mesh, spin-polarised): from 37 s (3 steps) to 3.6 min (5 steps) on 16 vCPUs (AMD EPYC), summing to 7.4 min.", "PBE0 relaxation in a fixed cell for the elastic constants, 3 runs (17 atoms, 32 k-points, spin-polarised): from 2.5 min (3 steps) to 6.5 min (5 steps) on 16 vCPUs, summing to 14 min.", "r²SCAN single point for the elastic constants, 5 runs (17 atoms): from 7 s (32 k-points) to 15 s (4×4×4 k-mesh) on 4 vCPUs (Intel Xeon), summing to 58 s.", "r²SCAN single point for the elastic constants, 3 runs (17 atoms, 9×9×9 k-mesh): 5 to 23 s each on 16 vCPUs (AMD EPYC), summing to 47 s.", "PBE0 single point for the elastic constants, 2 runs (17 atoms, 4×4×4 k-mesh): 2.1 to 2.6 min each on 16 vCPUs.", "Together these used 7.1 vCPU-hours."]}}